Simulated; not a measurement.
{"material": "amorphous Dy₀.₆Si₀.₄O₁.₇ on SiGe₃", "family": "amorphous insulators on silicon, germanium and other cubic channels", "design": {"channel": "SiGe3", "host": "Dy", "guest": "Si", "share": 0.4, "nitrogen": 0}, "what": "one periodic stack of amorphous Dy₀.₆Si₀.₄O₁.₇ and SiGe₃(001), with two interfaces", "formula": "Dy28Ge64O96Si43", "method": "A stack is periodic, with two abrupt interfaces on SiGe₃(001), and has no native oxide, interlayer, hydrogen or fixed charge. The insulator has just enough extra anions to take the electrons of the faces' cut bonds. The channel is an unstrained, ordered cell of eight atoms, and not a random alloy. The insulator was melted and quenched between the faces by the learned potential PET-MAD, with every mass set to 25 u, under restraints that keep the channel whole, its back bonds free of anions, the anions apart and the film unpolarised. Then r²SCAN relaxed it for up to about eight steps at one k-point, with the channel's inner planes held, and lined up the two sides by the potentials at their atoms. The insulator's edges are medians over 6 cells of the glass alone, which PET-MAD quenched and r²SCAN relaxed. They are from PBE0 with 1/ε∞ of exact exchange, in one snapshot of PET-MAD's zero-point and 300 K vibrations. The channel's edges are HSE06's at r²SCAN's lattice, with the valence edge raised as spin–orbit coupling raises r²SCAN's. The code is our DFT code, but for the channel's lattice and spin–orbit shift and the glass's ε∞, which are VASP's.", "check_against_measurements": {"summary": "This method failed its check, against internal photoemission from one group on 12 channels and photoemission from seven groups on silicon. Between channels, a change in the insulator's conduction edge over the channel's valence edge was 0.68 eV off (root mean square), where 0.5 was allowed and predicting no change gives 0.70. A change of insulator was 0.69 eV off for electrons, against 0.64, and 0.87 for holes, against 0.92. Without silica, both were about twice as far off as predicting no change. Against internal photoemission, the conduction edges of insulators other than silica lay 0.5 eV too low on silicon, on average, and 0.5 eV too high on germanium. Barriers for holes were 0.7 eV too high on average, and Al₂O₃'s and HfO₂'s on silicon 0.9 to 2.3 eV too high. Nine of the alloy channels weren't compared, SiGe among them. The channel's gap, which the barrier for electrons subtracts, is unchecked, as are the density, the permittivity and the bonds.", "properties": {}}, "known_limit": "Where our DFT code holds a lanthanide's 4f shell in the core, it uses pslibrary's PAW files with an added f projector. That projector was set by agreement with VASP, so a repeat in VASP isn't wholly independent.", "caveats": ["The potential feels no long-range field, and it sets where the ions near the interface end up, and so the interface's dipole. Melting eight pairs again in r²SCAN moved their mean barriers by up to 0.7 eV, and the standard errors leave that out.", "A stack has a gap if r²SCAN gives it over 0.3 eV at its one k-point. The others are averaged in, and the mean is unsound if they are the majority.", "The learned potential treated Dy as Y. DFT has Dy with its 4f shell in the core, so the edges leave out any 4f levels.", "By our own rule, a cell is partly crystallised if its cations' strongest Bragg peak is over half a perfect crystal's. Glassy ones have 0.15 to 0.4 of it, and some lie between.", "The hybrid's gaps of these glasses can miss those of real films by about 2 eV either way. Silica's is 9.9 eV against a measured 8.9 (Afanas'ev and Stesmans, 2000)."], "this_stack": {"electron_barrier_ev": 3.178, "hole_barrier_ev": 2.925, "r2scan_gap_at_one_k_point_ev": 0.167}, "mean_of_all_stacks": {"electron_barrier_ev": 2.967, "hole_barrier_ev": 3.135, "percent_with_a_gap": 60.0}, "partly_crystallised": false, "strongest_bragg_peak_of_the_cations": 0.197, "mean_atom_of_the_channel_faces": {"bonds_to_insulator_anions": 1.875, "bonds_to_insulator_cations": 0.0, "bonds_along_the_face": 0.125, "share_with_under_four_bonds": 0.062}, "largest_force_left_ev_angstrom": 0.078, "quench_ps": 13.8, "structure_from_learned_potential": {"lattice_angstrom": [[11.229, 0.0, 0.0], [0.0, 11.229, 0.0], [0.0, 0.0, 31.84]], "sites_fractional": [["Ge", 0.028, 0.0248, 0.4389], ["Ge", 0.2358, 0.2352, 0.4341], ["Ge", 0.962, 0.454, 0.4398], ["Ge", 0.2631, 0.7663, 0.4425], ["Ge", 0.481, 0.9775, 0.4428], ["Ge", 0.8056, 0.2894, 0.4363], ["Ge", 0.5164, 0.5323, 0.4364], ["Ge", 0.7348, 0.7273, 0.4379], ["Ge", 0.3743, 0.1138, 0.3946], ["Ge", 0.3686, 0.6324, 0.3942], ["Ge", 0.8823, 0.1271, 0.3936], ["Ge", 0.8673, 0.6074, 0.3943], ["Si", 0.1237, 0.381, 0.3952], ["Si", 0.1294, 0.8774, 0.3961], ["Si", 0.6078, 0.3501, 0.4122], ["Si", 0.6298, 0.8794, 0.3976], ["Si", 0.2478, 0.995, 0.3516], ["Si", 0.2489, 0.5012, 0.353], ["Si", 0.7504, 0.0013, 0.3537], ["Si", 0.7374, 0.4863, 0.3531], ["Ge", 0.0061, 0.2538, 0.3507], ["Ge", 0.9992, 0.7475, 0.3554], ["Ge", 0.5022, 0.2489, 0.3549], ["Ge", 0.5041, 0.7559, 0.3529], ["Ge", 0.1264, 0.1236, 0.3086], ["Ge", 0.3736, 0.3764, 0.3086], ["Ge", 0.1264, 0.6236, 0.3086], ["Ge", 0.3736, 0.8764, 0.3086], ["Ge", 0.6264, 0.1236, 0.3086], ["Ge", 0.8736, 0.3764, 0.3086], ["Ge", 0.6264, 0.6236, 0.3086], ["Ge", 0.8736, 0.8764, 0.3086], ["Ge", 0.0014, 0.9986, 0.2635], ["Ge", 0.2486, 0.2514, 0.2635], ["Ge", 0.0014, 0.4986, 0.2635], ["Ge", 0.2486, 0.7514, 0.2635], ["Ge", 0.5014, 0.9986, 0.2635], ["Ge", 0.7486, 0.2514, 0.2635], ["Ge", 0.5014, 0.4986, 0.2635], ["Ge", 0.7486, 0.7514, 0.2635], ["Ge", 0.3736, 0.1236, 0.2194], ["Ge", 0.3736, 0.6236, 0.2194], ["Ge", 0.8736, 0.1236, 0.2194], ["Ge", 0.8736, 0.6236, 0.2194], ["Si", 0.1264, 0.3764, 0.2194], ["Si", 0.1264, 0.8764, 0.2194], ["Si", 0.6264, 0.3764, 0.2194], ["Si", 0.6264, 0.8764, 0.2194], ["Si", 0.2486, 0.9986, 0.1763], ["Si", 0.2486, 0.4986, 0.1763], ["Si", 0.7486, 0.9986, 0.1763], ["Si", 0.7486, 0.4986, 0.1763], ["Ge", 0.0014, 0.2514, 0.1763], ["Ge", 0.0014, 0.7514, 0.1763], ["Ge", 0.5014, 0.2514, 0.1763], ["Ge", 0.5014, 0.7514, 0.1763], ["Ge", 0.1264, 0.1236, 0.1323], ["Ge", 0.3736, 0.3764, 0.1323], ["Ge", 0.1264, 0.6236, 0.1323], ["Ge", 0.3736, 0.8764, 0.1323], ["Ge", 0.6264, 0.1236, 0.1323], ["Ge", 0.8736, 0.3764, 0.1323], ["Ge", 0.6264, 0.6236, 0.1323], ["Ge", 0.8736, 0.8764, 0.1323], ["Ge", 0.9965, 0.005, 0.0865], ["Ge", 0.2517, 0.25, 0.0856], ["Ge", 0.0027, 0.4992, 0.0862], ["Ge", 0.2468, 0.7556, 0.0844], ["Ge", 0.5027, 0.9994, 0.0871], ["Ge", 0.7469, 0.2484, 0.0853], ["Ge", 0.5002, 0.504, 0.0861], ["Ge", 0.7412, 0.7546, 0.0873], ["Ge", 0.3817, 0.1244, 0.0411], ["Ge", 0.379, 0.6328, 0.0392], ["Ge", 0.8629, 0.1137, 0.0381], ["Ge", 0.8625, 0.6196, 0.0451], ["Si", 0.1363, 0.383, 0.0419], ["Si", 0.1245, 0.8926, 0.0418], ["Si", 0.627, 0.3808, 0.0429], ["Si", 0.6439, 0.902, 0.0432], ["Si", 0.2523, 0.0126, 0.9971], ["Si", 0.2749, 0.4865, 0.9976], ["Si", 0.8066, 0.9872, 0.9767], ["Si", 0.768, 0.472, 0.9985], ["Ge", 0.9893, 0.2682, 0.0029], ["Ge", 0.9705, 0.7721, 0.0074], ["Ge", 0.489, 0.2794, 0.9968], ["Ge", 0.5373, 0.7547, 0.0041], ["O", 0.4081, 0.4931, 0.8018], ["O", 0.2585, 0.1126, 0.7489], ["O", 0.106, 0.3658, 0.6504], ["O", 0.6084, 0.6972, 0.9611], ["O", 0.1256, 0.1413, 0.4551], ["O", 0.6873, 0.0135, 0.9519], ["O", 0.4145, 0.4979, 0.5872], ["O", 0.012, 0.811, 0.8755], ["O", 0.2104, 0.9466, 0.8974], ["O", 0.7886, 0.0224, 0.6215], ["O", 0.0041, 0.2479, 0.9464], ["Si", 0.3397, 0.1217, 0.7909], ["Si", 0.7789, 0.403, 0.5857], ["O", 0.6108, 0.0617, 0.8379], ["O", 0.3055, 0.2945, 0.4794], ["Si", 0.2494, 0.8439, 0.6051], ["O", 0.0527, 0.1202, 0.885], ["Dy", 0.3895, 0.5739, 0.7313], ["O", 0.04, 0.7798, 0.7321], ["Si", 0.0297, 0.3299, 0.6092], ["O", 0.0054, 0.145, 0.7984], ["O", 0.7794, 0.5139, 0.7945], ["O", 0.8154, 0.7591, 0.4819], ["O", 0.5541, 0.2719, 0.9456], ["O", 0.0479, 0.1951, 0.5945], ["Si", 0.2452, 0.4948, 0.9064], ["O", 0.6073, 0.3668, 0.7925], ["Dy", 0.6173, 0.0456, 0.6587], ["O", 0.4118, 0.615, 0.6656], ["O", 0.7843, 0.2095, 0.4818], ["O", 0.8098, 0.3664, 0.7075], ["O", 0.3634, 0.291, 0.6396], ["Dy", 0.2405, 0.1715, 0.902], ["Dy", 0.883, 0.3892, 0.9078], ["O", 0.926, 0.0195, 0.9481], ["O", 0.5081, 0.4186, 0.7148], ["O", 0.8899, 0.3723, 0.6169], ["O", 0.8944, 0.9629, 0.8328], ["O", 0.0291, 0.3302, 0.7569], ["O", 0.5107, 0.0949, 0.5991], ["Si", 0.9476, 0.1353, 0.9185], ["Dy", 0.3503, 0.6211, 0.5378], ["O", 0.36, 0.7836, 0.904], ["O", 0.9344, 0.9848, 0.7398], ["O", 0.1075, 0.8817, 0.6029], ["O", 0.1555, 0.8199, 0.8045], ["O", 0.4385, 0.0112, 0.7836], ["O", 0.152, 0.0796, 0.6693], ["O", 0.2645, 0.1105, 0.8333], ["Dy", 0.0622, 0.1398, 0.7251], ["O", 0.1156, 0.5971, 0.7713], ["Dy", 0.1481, 0.7558, 0.9176], ["Dy", 0.3736, 0.9165, 0.7127], ["O", 0.8451, 0.4705, 0.5461], ["O", 0.6666, 0.9092, 0.7835], ["O", 0.996, 0.9564, 0.4853], ["Dy", 0.5618, 0.4521, 0.9053], ["O", 0.6728, 0.2383, 0.6548], ["O", 0.9394, 0.8632, 0.6665], ["Dy", 0.5536, 0.6437, 0.6187], ["O", 0.4461, 0.4794, 0.4856], ["Si", 0.6573, 0.7554, 0.7128], ["Dy", 0.3831, 0.2762, 0.7079], ["Si", 0.9249, 0.8559, 0.7167], ["O", 0.0003, 0.7084, 0.9579], ["O", 0.0166, 0.4958, 0.4903], ["Si", 0.9712, 0.2858, 0.8011], ["Dy", 0.072, 0.4727, 0.7103], ["Dy", 0.0086, 0.7239, 0.6228], ["O", 0.3766, 0.392, 0.9819], ["O", 0.7243, 0.1335, 0.7222], ["O", 0.5967, 0.6722, 0.7513], ["O", 0.8325, 0.8442, 0.9848], ["O", 0.2183, 0.7004, 0.4888], ["Dy", 0.3166, 0.0954, 0.627], ["Dy", 0.6782, 0.4879, 0.7262], ["Si", 0.9852, 0.5052, 0.5405], ["Dy", 0.7971, 0.6925, 0.9318], ["O", 0.2627, 0.44, 0.7092], ["O", 0.5061, 0.8255, 0.8298], ["Dy", 0.5304, 0.3216, 0.6026], ["O", 0.1776, 0.5951, 0.876], ["O", 0.8662, 0.8317, 0.5808], ["Si", 0.4418, 0.3309, 0.4902], ["Dy", 0.9893, 0.042, 0.6306], ["O", 0.5241, 0.0267, 0.4923], ["Dy", 0.7919, 0.0641, 0.7838], ["O", 0.3827, 0.8611, 0.4591], ["O", 0.9039, 0.5714, 0.8913], ["O", 0.3186, 0.9063, 0.969], ["O", 0.4888, 0.2803, 0.5337], ["O", 0.6753, 0.6498, 0.6779], ["O", 0.4901, 0.7279, 0.5562], ["Dy", 0.6146, 0.1246, 0.9032], ["Si", 0.4695, 0.3645, 0.8124], ["O", 0.2127, 0.5451, 0.9551], ["Si", 0.7352, 0.3899, 0.8159], ["O", 0.0065, 0.6407, 0.5561], ["O", 0.7305, 0.4969, 0.949], ["O", 0.2505, 0.7018, 0.5933], ["O", 0.8828, 0.387, 0.988], ["Dy", 0.2712, 0.5041, 0.6367], ["O", 0.0726, 0.4217, 0.5697], ["O", 0.7232, 0.3862, 0.8663], ["O", 0.1013, 0.6022, 0.6613], ["O", 0.3165, 0.9389, 0.574], ["O", 0.533, 0.28, 0.4531], ["O", 0.8228, 0.1878, 0.9012], ["Si", 0.7515, 0.9159, 0.5899], ["Dy", 0.096, 0.9852, 0.8363], ["Si", 0.783, 0.2334, 0.6896], ["O", 0.6705, 0.482, 0.6057], ["O", 0.7113, 0.2855, 0.5694], ["O", 0.4322, 0.0852, 0.6847], ["O", 0.9153, 0.1762, 0.6782], ["O", 0.405, 0.254, 0.7848], ["O", 0.8201, 0.2765, 0.7995], ["O", 0.6323, 0.8531, 0.6104], ["Dy", 0.4066, 0.6648, 0.8513], ["O", 0.2817, 0.7478, 0.7406], ["Dy", 0.6845, 0.7067, 0.8149], ["O", 0.5847, 0.6016, 0.8603], ["Si", 0.344, 0.922, 0.9168], ["O", 0.2038, 0.1162, 0.9674], ["Si", 0.553, 0.9518, 0.8114], ["Dy", 0.5045, 0.9199, 0.5553], ["Si", 0.1486, 0.7383, 0.7629], ["Si", 0.8873, 0.8301, 0.8506], ["O", 0.6122, 0.6413, 0.4572], ["O", 0.5676, 0.864, 0.7], ["Dy", 0.6561, 0.1541, 0.5245], ["O", 0.4794, 0.3219, 0.8604], ["O", 0.3839, 0.5268, 0.9005], ["O", 0.7039, 0.9728, 0.5459], ["O", 0.4247, 0.0377, 0.908], ["Dy", 0.0054, 0.5811, 0.8329], ["O", 0.7665, 0.8027, 0.877], ["O", 0.8839, 0.73, 0.8136], ["O", 0.9891, 0.3787, 0.8398], ["O", 0.7947, 0.7931, 0.7263], ["O", 0.3103, 0.8829, 0.65], ["Dy", 0.9557, 0.8043, 0.5205], ["O", 0.2089, 0.3606, 0.8998]]}, "structure_after_r2scan": {"lattice_angstrom": [[11.229, 0.0, 0.0], [0.0, 11.229, 0.0], [0.0, 0.0, 31.84]], "sites_fractional": [["Ge", 0.0258, 0.0253, 0.4428], ["Ge", 0.2348, 0.2343, 0.4379], ["Ge", 0.9584, 0.454, 0.4409], ["Ge", 0.2695, 0.7711, 0.4432], ["Ge", 0.4857, 0.9822, 0.4448], ["Ge", 0.8004, 0.2901, 0.4398], ["Ge", 0.5115, 0.5325, 0.4376], ["Ge", 0.7267, 0.7249, 0.4361], ["Ge", 0.3752, 0.1174, 0.3963], ["Ge", 0.3673, 0.6329, 0.3933], ["Ge", 0.8796, 0.1283, 0.3957], ["Ge", 0.8662, 0.606, 0.3941], ["Si", 0.1229, 0.3796, 0.3975], ["Si", 0.1277, 0.878, 0.3977], ["Si", 0.6076, 0.353, 0.4119], ["Si", 0.6273, 0.8812, 0.3969], ["Si", 0.2484, 0.996, 0.3536], ["Si", 0.2463, 0.4995, 0.3535], ["Si", 0.7515, 0.002, 0.3541], ["Si", 0.7327, 0.483, 0.3546], ["Ge", 0.0055, 0.2527, 0.3523], ["Ge", 0.9983, 0.748, 0.3561], ["Ge", 0.5034, 0.2511, 0.3552], ["Ge", 0.503, 0.7564, 0.353], ["Ge", 0.1264, 0.1236, 0.3086], ["Ge", 0.3736, 0.3764, 0.3086], ["Ge", 0.1264, 0.6236, 0.3086], ["Ge", 0.3736, 0.8764, 0.3086], ["Ge", 0.6264, 0.1236, 0.3086], ["Ge", 0.8736, 0.3764, 0.3086], ["Ge", 0.6264, 0.6236, 0.3086], ["Ge", 0.8736, 0.8764, 0.3086], ["Ge", 0.0014, 0.9986, 0.2635], ["Ge", 0.2486, 0.2514, 0.2635], ["Ge", 0.0014, 0.4986, 0.2635], ["Ge", 0.2486, 0.7514, 0.2635], ["Ge", 0.5014, 0.9986, 0.2635], ["Ge", 0.7486, 0.2514, 0.2635], ["Ge", 0.5014, 0.4986, 0.2635], ["Ge", 0.7486, 0.7514, 0.2635], ["Ge", 0.3736, 0.1236, 0.2194], ["Ge", 0.3736, 0.6236, 0.2194], ["Ge", 0.8736, 0.1236, 0.2194], ["Ge", 0.8736, 0.6236, 0.2194], ["Si", 0.1264, 0.3764, 0.2194], ["Si", 0.1264, 0.8764, 0.2194], ["Si", 0.6264, 0.3764, 0.2194], ["Si", 0.6264, 0.8764, 0.2194], ["Si", 0.2486, 0.9986, 0.1763], ["Si", 0.2486, 0.4986, 0.1763], ["Si", 0.7486, 0.9986, 0.1763], ["Si", 0.7486, 0.4986, 0.1763], ["Ge", 0.0014, 0.2514, 0.1763], ["Ge", 0.0014, 0.7514, 0.1763], ["Ge", 0.5014, 0.2514, 0.1763], ["Ge", 0.5014, 0.7514, 0.1763], ["Ge", 0.1264, 0.1236, 0.1323], ["Ge", 0.3736, 0.3764, 0.1323], ["Ge", 0.1264, 0.6236, 0.1323], ["Ge", 0.3736, 0.8764, 0.1323], ["Ge", 0.6264, 0.1236, 0.1323], ["Ge", 0.8736, 0.3764, 0.1323], ["Ge", 0.6264, 0.6236, 0.1323], ["Ge", 0.8736, 0.8764, 0.1323], ["Ge", 0.9962, 0.0042, 0.0873], ["Ge", 0.2522, 0.249, 0.086], ["Ge", 0.0015, 0.498, 0.0866], ["Ge", 0.2474, 0.7548, 0.0853], ["Ge", 0.5019, 0.9989, 0.0881], ["Ge", 0.7475, 0.2475, 0.0855], ["Ge", 0.4993, 0.5044, 0.0866], ["Ge", 0.7415, 0.7532, 0.0878], ["Ge", 0.3802, 0.1207, 0.0412], ["Ge", 0.378, 0.6331, 0.0393], ["Ge", 0.8647, 0.1133, 0.0386], ["Ge", 0.8596, 0.6161, 0.0449], ["Si", 0.135, 0.3808, 0.0423], ["Si", 0.1245, 0.8905, 0.0429], ["Si", 0.6257, 0.3797, 0.0434], ["Si", 0.6474, 0.9058, 0.0448], ["Si", 0.2498, 0.0086, 0.9974], ["Si", 0.2751, 0.4825, 0.9997], ["Si", 0.8086, 0.9841, 0.9797], ["Si", 0.7662, 0.4675, 0.9978], ["Ge", 0.9895, 0.266, 0.0031], ["Ge", 0.9728, 0.768, 0.0098], ["Ge", 0.4889, 0.2751, 0.9983], ["Ge", 0.5469, 0.7511, 0.0082], ["O", 0.4051, 0.4809, 0.8029], ["O", 0.248, 0.0728, 0.7517], ["O", 0.1048, 0.3694, 0.6499], ["O", 0.6246, 0.6854, 0.9685], ["O", 0.1269, 0.1382, 0.459], ["O", 0.6887, 0.008, 0.9546], ["O", 0.412, 0.502, 0.5889], ["O", 0.0079, 0.7993, 0.8776], ["O", 0.2102, 0.9361, 0.8979], ["O", 0.7856, 0.0165, 0.6269], ["O", 0.9976, 0.2453, 0.9466], ["Si", 0.334, 0.1048, 0.7912], ["Si", 0.7755, 0.4173, 0.5885], ["O", 0.6093, 0.0475, 0.841], ["O", 0.3073, 0.2882, 0.4838], ["Si", 0.2435, 0.857, 0.6029], ["O", 0.0541, 0.1101, 0.8867], ["Dy", 0.3842, 0.5757, 0.733], ["O", 0.0291, 0.7718, 0.7367], ["Si", 0.0203, 0.3464, 0.6096], ["O", 0.0021, 0.1417, 0.801], ["O", 0.7477, 0.5047, 0.79], ["O", 0.8, 0.7581, 0.4815], ["O", 0.5508, 0.2633, 0.947], ["O", 0.023, 0.2126, 0.5929], ["Si", 0.2476, 0.4867, 0.9087], ["O", 0.5942, 0.3319, 0.7946], ["Dy", 0.6112, 0.0502, 0.6613], ["O", 0.4048, 0.6181, 0.6674], ["O", 0.7829, 0.2161, 0.4868], ["O", 0.8092, 0.3654, 0.711], ["O", 0.3643, 0.2971, 0.6398], ["Dy", 0.2432, 0.1647, 0.9017], ["Dy", 0.8817, 0.3822, 0.9042], ["O", 0.9268, 0.016, 0.9503], ["O", 0.5092, 0.4266, 0.7162], ["O", 0.885, 0.3957, 0.6214], ["O", 0.8948, 0.9495, 0.8327], ["O", 0.0319, 0.3221, 0.7567], ["O", 0.5174, 0.1015, 0.5984], ["Si", 0.9469, 0.1286, 0.9192], ["Dy", 0.3459, 0.6225, 0.539], ["O", 0.3632, 0.7756, 0.9064], ["O", 0.9372, 0.9836, 0.7418], ["O", 0.1027, 0.8986, 0.6001], ["O", 0.1464, 0.7951, 0.8094], ["O", 0.4415, 0.0043, 0.7847], ["O", 0.1513, 0.0953, 0.6675], ["O", 0.2631, 0.0969, 0.8347], ["Dy", 0.0606, 0.1357, 0.7259], ["O", 0.1195, 0.5865, 0.7701], ["Dy", 0.1489, 0.7485, 0.9187], ["Dy", 0.3625, 0.9198, 0.7127], ["O", 0.8379, 0.4886, 0.5493], ["O", 0.6687, 0.9001, 0.7855], ["O", 0.9843, 0.9613, 0.489], ["Dy", 0.5621, 0.4385, 0.9039], ["O", 0.667, 0.2428, 0.6588], ["O", 0.9606, 0.8701, 0.6681], ["Dy", 0.5433, 0.6497, 0.6198], ["O", 0.4439, 0.4793, 0.4874], ["Si", 0.6516, 0.7652, 0.7128], ["Dy", 0.39, 0.2836, 0.7072], ["Si", 0.927, 0.8572, 0.7167], ["O", 0.0039, 0.7061, 0.9603], ["O", 0.0097, 0.4947, 0.4917], ["Si", 0.9686, 0.2827, 0.8006], ["Dy", 0.0688, 0.4694, 0.7101], ["Dy", 0.0194, 0.7294, 0.6214], ["O", 0.3748, 0.3857, 0.985], ["O", 0.7229, 0.129, 0.7238], ["O", 0.5945, 0.6767, 0.7502], ["O", 0.8368, 0.8417, 0.9879], ["O", 0.2343, 0.6909, 0.487], ["Dy", 0.3168, 0.1028, 0.6272], ["Dy", 0.6798, 0.4993, 0.7198], ["Si", 0.9772, 0.5241, 0.5405], ["Dy", 0.8057, 0.6856, 0.9332], ["O", 0.2625, 0.4384, 0.7093], ["O", 0.503, 0.8149, 0.83], ["Dy", 0.5289, 0.3288, 0.602], ["O", 0.1857, 0.5893, 0.8776], ["O", 0.8446, 0.8045, 0.5936], ["Si", 0.4443, 0.3305, 0.4909], ["Dy", 0.9879, 0.0545, 0.6303], ["O", 0.538, 0.0276, 0.4943], ["Dy", 0.7919, 0.0572, 0.7848], ["O", 0.3844, 0.8691, 0.4616], ["O", 0.9141, 0.5652, 0.8932], ["O", 0.3146, 0.9007, 0.9702], ["O", 0.5004, 0.2825, 0.5336], ["O", 0.6674, 0.6629, 0.6764], ["O", 0.4827, 0.7334, 0.5579], ["Dy", 0.6143, 0.1132, 0.9051], ["Si", 0.4577, 0.348, 0.813], ["O", 0.2133, 0.5394, 0.9568], ["Si", 0.7216, 0.3776, 0.8125], ["O", 0.9976, 0.6633, 0.5513], ["O", 0.7328, 0.4872, 0.9478], ["O", 0.24, 0.7134, 0.5931], ["O", 0.8823, 0.3836, 0.9911], ["Dy", 0.2667, 0.5038, 0.6382], ["O", 0.0639, 0.446, 0.5725], ["O", 0.7201, 0.3802, 0.8637], ["O", 0.1006, 0.605, 0.663], ["O", 0.3177, 0.9494, 0.5733], ["O", 0.5267, 0.2843, 0.4513], ["O", 0.8213, 0.1775, 0.9009], ["Si", 0.7446, 0.9066, 0.5976], ["Dy", 0.0937, 0.9761, 0.8365], ["Si", 0.7799, 0.2335, 0.6925], ["O", 0.6627, 0.4887, 0.6092], ["O", 0.7162, 0.2941, 0.5733], ["O", 0.4253, 0.0913, 0.6852], ["O", 0.9121, 0.1775, 0.6801], ["O", 0.3854, 0.2431, 0.7838], ["O", 0.8183, 0.2723, 0.7982], ["O", 0.6137, 0.863, 0.6138], ["Dy", 0.4046, 0.6557, 0.8533], ["O", 0.2748, 0.7518, 0.7417], ["Dy", 0.6801, 0.6943, 0.8147], ["O", 0.5816, 0.594, 0.8621], ["Si", 0.3433, 0.9141, 0.9181], ["O", 0.2028, 0.112, 0.9674], ["Si", 0.5532, 0.9413, 0.8126], ["Dy", 0.5031, 0.9233, 0.5556], ["Si", 0.1442, 0.7305, 0.764], ["Si", 0.8846, 0.8178, 0.8515], ["O", 0.6024, 0.6458, 0.4573], ["O", 0.5596, 0.8734, 0.7022], ["Dy", 0.6663, 0.1513, 0.5317], ["O", 0.464, 0.3083, 0.8617], ["O", 0.3866, 0.5174, 0.9037], ["O", 0.7263, 0.9577, 0.5492], ["O", 0.4234, 0.031, 0.9107], ["Dy", 0.0204, 0.5831, 0.8349], ["O", 0.7648, 0.7922, 0.8786], ["O", 0.8806, 0.7131, 0.8158], ["O", 0.9862, 0.3792, 0.8385], ["O", 0.7917, 0.8026, 0.723], ["O", 0.3008, 0.8925, 0.649], ["Dy", 0.9048, 0.8287, 0.5266], ["O", 0.2059, 0.3541, 0.9022]]}, "definitions": "The barrier for holes is the channel's valence edge less the insulator's, and that for electrons is the insulator's conduction edge less the channel's. By our own rule, the glass's valence edge passes over one filled level for every 20 anions, which in oxides usually puts it 0.2 to 0.7 eV under the highest, and with nitrogen can put it further. Its conduction edge passes over up to as many empty levels that are spread over fewer than ten atoms.", "run_times": ["r²SCAN and HSE06 on the channel's crystal in our DFT code (8 atoms): 227 s on 16 vCPUs (AMD EPYC).", "melt, quench and vibrations of the glass with PET-MAD, 6 runs (108 atoms): 1,056 to 2,107 s each on 4 vCPUs (AMD EPYC, Intel Xeon).", "r²SCAN relaxation of the glass in our DFT code, 6 runs (108 atoms): 201 to 553 s each on 16 vCPUs (AMD EPYC, Intel Xeon).", "levels of the glass in our DFT code, once with HSE06 and twice with dielectric-dependent PBE0, 6 runs (108 atoms): 202 to 467 s each on 16 vCPUs (AMD EPYC, Intel Xeon).", "melt and quench of the insulator on the channel with PET-MAD, 10 runs (231 atoms): 1,111 to 1,419 s each on 16 vCPUs (AMD EPYC, Intel Xeon).", "r²SCAN relaxation of the stack in our DFT code, 10 runs (231 atoms): 155 to 488 s each on 16 vCPUs (AMD EPYC, Intel Xeon)."]}